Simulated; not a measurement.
{"formula": "Zr2Fe3Ni4", "space_group": "C2/m", "property": "electric field gradients and quadrupole couplings", "method": {"name": "r²SCAN", "program": "our DFT code", "known_error": "In our tests on 74 crystals, none a known magnet or with a U, 83 quadrupole couplings lay typically 10% from the measured ones, but small ones can be far off, and in four salts with nearly degenerate d orbitals Fe's Mössbauer splittings were mostly 1.6 to 3 times too large."}, "notes": ["The gradients are for atoms at rest. Vzz is the tensor's principal value of largest size. A coupling is the size of eQVzz/h, for the isotope's tabulated quadrupole moment Q (Stone, IAEA, INDC(NDS)-0833, 2021). A site's number counts its element's sites in the structure's order.", "The gradient at Ni is less sure than the known error says. In our repeats of gradients over 0.3 × 10²¹ V/m² that passed our other checks, our DFT code's and VASP's sizes differed by over a quarter at 17 of 48 sites of Ni and 12 of 44 of Ir, against 4% of all others.", "The gradients are those of the magnetic state, whose order, uneven filling of the orbitals or slight distortion can give a site a gradient or an asymmetry that the structure's symmetry forbids. Where it makes a site's atoms differ, the largest is given. An NQR line leaves out the hyperfine field of that order, which would split it.", "The remaining notes are on the crystal's structure and ground state.", "r²SCAN puts the magnetic metals Cr, Fe and Co too low in energy beside many of their compounds, so one that has been made can seem unstable, most of all where that element is among its competing phases.", "r²SCAN can give a metal moments that are too large, or that the real one lacks, and can choose the wrong order."], "caution": "Some of these results are doubtful; see the notes after them.", "values": {"sites": {"Zr": {"Vzz_1e21_V_per_m2": 4.69, "asymmetry": 0.06, "isotope": "91Zr", "quadrupole_coupling_size_MHz": 19.9, "highest_NQR_line_MHz": 5.98}, "Fe1": {"Vzz_1e21_V_per_m2": -7.19, "asymmetry": 0.66}, "Fe2": {"Vzz_1e21_V_per_m2": -6.03, "asymmetry": 0.3}, "Ni": {"Vzz_1e21_V_per_m2": -2.08, "asymmetry": 1.0, "isotope": "61Ni", "quadrupole_coupling_size_MHz": 8.16, "highest_NQR_line_MHz": 4.71}}}, "structure": {"cell": {"a": 4.716, "b": 8.327, "c": 6.417, "beta": 108.35}, "sites": [["Zr", "4i", 0.3751, 0, 0.7181], ["Fe", "2a", 0, 0, 0], ["Fe", "4e", 0.25, 0.25, 0], ["Ni", "8j", 0.1425, 0.1649, 0.3404]], "relaxed_in": "r²SCAN", "starting_structure": "a calculated one, made by putting other elements into a structure from the Materials Project or the Crystallography Open Database and relaxing it with the learned potential PET-OMat"}, "ground_state": {"method": "r²SCAN", "program": "our DFT code", "energy_above_hull_meV_per_atom": 57, "magnetic_order": "ferromagnetic", "kind_of_order_is_decided_in_this_method": false}, "notes_on_the_results": {"notes": ["By Löwdin's projections, Ni's d orbitals hold 8.82 electrons, and dxy + dx²−y² − (dxz + dyz)/2 − dz² is −0.04, with z along the axis of Vzz. These counts move charge from anions to cations, so they compare only between sites with like neighbours, and to about 0.03 electron. A positive imbalance makes Vzz more positive, but uneven p orbitals, which aren't counted, often outweigh it.", "At Zr, Fe1 and Fe2, a coarser mesh of k-points may change the gradient by up to a quarter, or by 0.04 × 10²¹ V/m² where it is small.", "Where the asymmetry is near 1, Vzz's sign and axis say little.", "The remaining notes are on the crystal's structure and ground state.", "The magnetic order is undecided, since the lowest states are too close to rank with confidence."]}, "run_times": {"this_property": ["Our DFT code, r²SCAN single point with electric field gradients, 2 runs (9 atoms, spin-polarised): 2.2 min (1,680 k-points) and 3.7 min (3,300 k-points) on 16 vCPUs (AMD EPYC).", "Our DFT code, r²SCAN single point (9 atoms, 768 k-points, spin-polarised): 68 s on 16 vCPUs (AMD EPYC).", "Together these used 1.9 vCPU-hours."]}}